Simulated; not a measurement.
{"compound": "Mg4(OiPr)4(Me)4", "formula": "C16H40Mg4O4", "g_per_mol": 393.7, "ligands_with_charges_guessed_from_their_bond_lengths": {"OiPr": "CC(C)[O-], bound by 1 O to 3 metal atoms", "Me": "[CH3-], bound by 1 C"}, "crystal": "The start is a measured structure (at 150 K, Heitz et al., 2010, doi:10.1021/cm9021535; COD 4000935). As it's used here, it's in P2/c and is made of molecules, with 2 C16H40Mg4O4 in a primitive cell.", "method": "Plane-wave PAW DFT in VASP 6.6.1, at 520 eV, without spin–orbit coupling. rev-vdW-DF2 relaxed the crystal, with its cell and in its starting symmetry unless a mode at Γ proved clearly unstable, and the free molecule. r²SCAN-D4, r²SCAN+rVV10 and, in all but the dearest crystals, PBE0-D4 are single points on those structures. The compound is taken to stay this crystal and to evaporate whole: melting, other crystal forms, the loss of a ligand and decomposition weren't calculated, so a value doesn't show that it can be sublimed. Each molecule is in a cube that keeps it over 9 Å from its images, with a dipole correction. The crystal's k-mesh is 2×2×2 for its energies, in a primitive cell of 9.5×9.5×14.1 Å, and repeats over at least 10.5 Å for its relaxation. PBE0's exact exchange is cut off at 7 Å in both phases. No other size of molecule was tried in the vapour. Every method shares rev-vdW-DF2's harmonic vibrations. The crystal has no thermal expansion or disorder, which overstates the entropy of sublimation and the pressure. The gas is ideal, with one conformer and any mirror image. Above its melting point the real pressure is the liquid's, which is lower. The vibrations come from finite differences, of 0.007 Å in the gas and 0.007 Å in the crystal, in a cell of 256 atoms at one k-point, with Phonopy and no dipole–dipole correction. Imaginary modes count as real, and none as under 8 cm⁻¹. By our own approximation, each group that can turn has a weak further spring, so that its entropy tends to a free rotor's and doesn't grow without limit.", "known_errors": ["In a check against measurements, rev-vdW-DF2 met our marks for enthalpies and temperatures, but missed our mark for changes between like compounds. They're mostly halides, carbonyls, cyclopentadienyls and β-diketonates, with no amide or alkoxide. Some vibrations, single points and gases' shapes were redone after its first scores.", "On 69 measured crystals the enthalpy's mean error was 13% in rev-vdW-DF2, 13% in r²SCAN-D4, 19% in r²SCAN+rVV10 and 11% in PBE0-D4, with biases of +8%, +3%, +17% and +3%. Part of that is the measurements', as two of one compound differ by 13% on average, in the 39 that have several. In rev-vdW-DF2 the change between 92 like pairs was off by 14 kJ/mol (81% of its mean size), with the right sign in 40 of the 53 changes of 10 kJ/mol or more.", "On 29, the kelvins at which a measured pressure is reached were off by 8%, 12%, 8% and 12%, in that order of methods, and the pressures by a mean 1.0, 1.6, 1.0 and 1.7 powers of ten. For the 16 metal-organics, hypothetical packings included, log10 of the calculated pressure over the measured one averaged +1.2, +1.9, +0.1 and +2.4, and 9 M(acac)3's entropies of sublimation were 12 to 20% too high, which r²SCAN+rVV10's high enthalpies offset.", "Hypothetical packings were off by 24% in 25 enthalpies and 15% in 6 temperatures, in rev-vdW-DF2. The worst temperature, ZrBr4's, was off by -44%.", "A second DFT program, our DFT code, repeated 44 early crystals' static energies on the same structures. It differed by a mean 1.5% in r²SCAN+rVV10, but was always lower in rev-vdW-DF2: by 4 to 7% for compounds with carbon, and by up to 18% for halides.", "In small crystals, 680 eV (six tested) or finer grids (five) moved the static energies by 0.6% at most. Another 3 Å on the least vacuum and the mesh's least repeat (eleven) moved them by up to 0.3%, or 2% in SbI3. A larger cell for the vibrations moved six crystals' entropies by up to 1.6%, and their lowest optical modes by up to 7%, but in 39 whose first cell had forces of over 0.04 eV/Å it moved the entropy by up to 6%, and in 17 of those a low mode by 10 to 58%. ", "For a random 30 early molecules of over 35 atoms, a longer search of the gas's shapes, from another seed, gained at most 0.6 kJ/mol (0.3% of the static energy). "], "spin": {"net_unpaired_electrons": "0", "about": "No other spin of the crystal's own molecule was calculated. The monomer's spin was chosen separately."}, "sublimation": [{"change": "Mg4(OiPr)4(Me)4, crystal → Mg4(OiPr)4(Me)4, gas", "static_energy_kJ_per_mol": {"rev-vdW-DF2": 138.1, "r²SCAN-D4": 127.7, "r²SCAN+rVV10": 144.6, "PBE0-D4": 120.6, "range": "24.0 kJ/mol, 18% of their mean size"}, "enthalpy_at_298_K_kJ_per_mol": {"rev-vdW-DF2": 135.6, "r²SCAN-D4": 125.2, "r²SCAN+rVV10": 142.1, "PBE0-D4": 118.1, "range": "24.0 kJ/mol, 18% of their mean size"}, "entropy_at_298_K_and_1_bar_J_per_mol_K": 256, "zero_point_change_kJ_per_mol": -3.2}, {"change": "1/4 Mg4(OiPr)4(Me)4, crystal → MgC4H10O (the monomer), gas", "static_energy_kJ_per_mol": {"rev-vdW-DF2": 225.7, "r²SCAN-D4": 242.4, "r²SCAN+rVV10": 249.1, "PBE0-D4": 233.3, "range": "23.4 kJ/mol, 10% of their mean size"}, "enthalpy_at_298_K_kJ_per_mol": {"rev-vdW-DF2": 220.4, "r²SCAN-D4": 237.1, "r²SCAN+rVV10": 243.8, "PBE0-D4": 228.0, "range": "23.4 kJ/mol, 10% of their mean size"}, "entropy_at_298_K_and_1_bar_J_per_mol_K": 226, "zero_point_change_kJ_per_mol": -5.9}], "vapour_pressure_over_the_crystal": {"°C": [25, 125, 175, 225], "log10_Pa": {"r²SCAN-D4": [-3.6, 1.9, 3.7, 5.1], "r²SCAN+rVV10": [-6.5, -0.3, 1.7, 3.4], "PBE0-D4": [-2.3, 2.8, 4.5, 5.9]}, "K_at_which_it_is_133_Pa_(1_Torr)": {"rev-vdW-DF2": 438, "r²SCAN-D4": 404, "r²SCAN+rVV10": 459, "PBE0-D4": 380, "range": "79 K, 19% of their mean size"}, "share_of_the_molecules_there": {"Mg4(OiPr)4(Me)4": {"rev-vdW-DF2": 1.0, "r²SCAN-D4": 1.0, "r²SCAN+rVV10": 1.0, "PBE0-D4": 1.0}, "MgC4H10O (the monomer)": {"rev-vdW-DF2": 2.1e-12, "r²SCAN-D4": 9.5e-17, "r²SCAN+rVV10": 7.5e-14, "PBE0-D4": 2.3e-17}}}, "parts_of_the_first_static_energy_kJ_per_mol": {"parting_the_rigid_molecules_in_rev-vdW-DF2": 147.2, "their_relaxing_in_the_gas_in_rev-vdW-DF2": -9.1, "the_D4_term_of_r²SCAN-D4": 77.4, "the_D4_term_of_PBE0-D4": 127.3}, "in_rev-vdW-DF2": {"mean_bonds_Å": {"measured": {"Mg–C": 2.092, "Mg–O": 2.052, "Mg to Mg (bridged, and perhaps no bond)": 3.019}, "relaxed_crystal": {"Mg–C": 2.116, "Mg–O": 2.068, "Mg to Mg (bridged, and perhaps no bond)": 3.042}, "gas": {"Mg–C": 2.104, "Mg–O": 2.065, "Mg to Mg (bridged, and perhaps no bond)": 3.037}}, "crystal": {"density_g_per_cm3": 1.086, "short_contacts_between_molecules_Å": {"H···H": 2.22, "C···H": 2.82, "O···H": 2.79, "Mg···C": 3.6}, "lowest_optical_modes_at_Γ_cm-1": "15i 8i 21 23 32 35 38 43 58 60 61 61", "space_group": "P2/c", "hall_symbol": "-P 2yc", "cell_Å_and_degrees": [9.523, 9.473, 14.221, 90.0, 110.183, 90.0], "fractional_sites": "Mg 0.3479 0.2739 0.6629; Mg 0.5766 0.4983 0.6728; O 0.5725 0.2823 0.6805; O 0.3606 0.4928 0.6734; C 0.8044 0.2217 0.6527; C 0.6034 0.0394 0.6346; C 0.2930 0.7401 0.6353; C 0.0979 0.5574 0.6300; C 0.6370 0.1940 0.6218; C 0.2438 0.5871 0.6121; C 0.1707 0.1432 0.5755; C 0.6653 0.6234 0.5836; H 0.8271 0.3339 0.6426; H 0.8540 0.1579 0.6073; H 0.8612 0.1933 0.7321; H 0.6564 0.0070 0.7136; H 0.4818 0.0207 0.6115; H 0.6481 0.9718 0.5885; H 0.3080 0.7653 0.7140; H 0.2080 0.8128 0.5872; H 0.3993 0.7605 0.6229; H 0.0637 0.4463 0.6137; H 0.0078 0.6251 0.5817; H 0.1102 0.5803 0.7087; H 0.5822 0.2238 0.5422; H 0.2283 0.5644 0.5328; H 0.0656 0.2039 0.5432; H 0.1433 0.0542 0.6165; H 0.1929 0.0968 0.5105; H 0.6055 0.6022 0.5030; H 0.7848 0.6024 0.5973; H 0.6566 0.7382 0.5941"}, "gas": {"Mg4(OiPr)4(Me)4": {"search": "The learned potential OrbMol-v2 relaxed 40 shaken starts, with any groups turned, and no other isomer tried. DFT relaxed the shape that it has in the crystal's start, and the potential's lowest. The second ended lower, by 1.7 kJ/mol.", "ligand_atoms_at_bonding_distance": "Mg has 1 C and 3 O (×4)", "dipole_D": 0.01, "symmetry_within_0.3_Å": {"symmetry_number": 2}, "lowest_modes_cm-1": "44 44 47 48 50 52 64 68 68 70 71 75", "structure_Å": "Mg -0.796 -1.266 -1.106; Mg -1.315 1.022 0.827; Mg 1.017 -0.864 1.296; Mg 1.094 1.108 -1.017; O -1.011 -1.017 0.932; O -0.941 0.791 -1.190; O 1.215 -0.937 -0.758; O 0.738 1.162 1.015; C -3.315 -1.702 1.334; C -1.393 -3.323 1.621; C -1.641 2.972 -2.021; C -3.158 0.953 -2.187; C 3.610 -1.370 -0.872; C 2.134 -1.602 -2.914; C 2.863 2.119 1.726; C 0.901 1.953 3.315; C -1.859 -1.878 1.747; C -1.723 1.464 -2.219; C 2.234 -1.755 -1.402; C 1.348 2.169 1.874; C -1.632 -2.705 -2.394; C -2.754 2.197 1.816; C 2.115 -1.893 2.767; C 2.272 2.400 -2.189; H -3.633 -0.653 1.437; H -3.973 -2.318 1.966; H -3.458 -2.018 0.286; H -0.341 -3.428 1.929; H -2.000 -3.982 2.262; H -1.498 -3.672 0.579; H -2.085 3.257 -1.052; H -0.597 3.319 -2.053; H -2.195 3.496 -2.815; H -3.753 1.424 -2.985; H -3.631 1.198 -1.221; H -3.195 -0.137 -2.338; H 3.839 -0.321 -1.126; H 4.388 -2.006 -1.321; H 3.662 -1.492 0.221; H 1.134 -1.890 -3.275; H 2.873 -2.245 -3.417; H 2.334 -0.558 -3.209; H 3.250 1.141 2.061; H 3.338 2.900 2.340; H 3.165 2.283 0.679; H -0.196 1.999 3.399; H 1.323 2.730 3.971; H 1.248 0.972 3.682; H -1.742 -1.553 2.800; H -1.271 1.205 -3.197; H 2.027 -2.810 -1.133; H 0.986 3.158 1.530; H -1.077 -3.661 -2.373; H -1.637 -2.377 -3.450; H -2.680 -2.952 -2.145; H -3.732 2.210 1.300; H -2.442 3.254 1.909; H -2.956 1.846 2.845; H 2.381 -2.920 2.458; H 1.555 -1.993 3.715; H 3.067 -1.394 3.025; H 2.212 3.452 -1.852; H 1.965 2.401 -3.251; H 3.345 2.136 -2.179"}, "MgC4H10O (the monomer)": {"search": "The learned potential OrbMol-v2 relaxed 32 shaken starts, with its groups turned and its ligands swung about the metal. DFT relaxed the shape that it has in the crystal's start, and the potential's lowest. They ended within 0.3 kJ/mol.", "net_unpaired_electrons": 0, "ligand_atoms_at_bonding_distance": "Mg has 1 C and 1 O", "dipole_D": 0.48, "symmetry_within_0.3_Å": {"symmetry_number": 1}, "structure_Å": "Mg 0.747 0.550 -1.215; O -0.385 -0.084 0.009; C 2.033 1.296 -2.675; C -0.654 -1.970 1.482; C -1.178 0.384 2.233; C -1.163 -0.592 1.055; H 2.783 0.546 -2.972; H 2.577 2.183 -2.316; H 1.482 1.590 -3.582; H -0.651 -2.658 0.624; H -1.284 -2.404 2.275; H 0.378 -1.886 1.864; H -0.157 0.508 2.630; H -1.546 1.369 1.909; H -1.826 0.022 3.048; H -2.210 -0.711 0.698"}}}, "run_times": ["r²SCAN single point on a molecule, to choose its spin, in VASP, 2 runs (16 to 64 atoms): 38 to 91 s each on 16 vCPUs (AMD EPYC, Intel Xeon).", "rev-vdW-DF2 relaxation of a crystal and its cell in VASP (128 atoms): 1,021 s on 16 vCPUs (Intel Xeon).", "rev-vdW-DF2 force constants of a crystal by finite differences in VASP, 8 runs (256 atoms): 1,483 to 2,345 s each on 32 vCPUs (AMD EPYC, Intel Xeon).", "phonons and free energies from the force constants, in Phonopy (128 atoms): 4 s on 4 vCPUs (Intel Xeon).", "single points on a crystal, up to r²SCAN+rVV10, in VASP (128 atoms): 580 s on 16 vCPUs (AMD EPYC).", "single points on a crystal, up to PBE0, in VASP (128 atoms): 3,567 s on 16 vCPUs (Intel Xeon).", "rev-vdW-DF2 single point on a molecule in its crystal's shape, in VASP (64 atoms): 115 s on 16 vCPUs (AMD EPYC).", "a search of a molecule's shapes, with the learned potential OrbMol-v2, 2 runs (16 to 64 atoms): 22 to 275 s each on 8 vCPUs (AMD EPYC, Intel Xeon).", "rev-vdW-DF2 relaxation of a molecule in VASP, 4 runs (16 to 64 atoms): 188 to 733 s each on 16 vCPUs (AMD EPYC, Intel Xeon).", "rev-vdW-DF2 force constants of a molecule by finite differences in VASP, 6 runs (16 to 64 atoms): 904 to 1,786 s each on 16 vCPUs (AMD EPYC).", "single points on a molecule, up to r²SCAN+rVV10, in VASP, 2 runs (16 to 64 atoms): 112 to 477 s each on 16 vCPUs (AMD EPYC).", "single points on a molecule, up to PBE0, in VASP, 2 runs (16 to 64 atoms): 79 to 189 s each on 16 vCPUs (AMD EPYC, Intel Xeon)."]}